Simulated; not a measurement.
{"formula": "K2SmHoTe4", "space_group": "P2/m", "property": "Bader charges", "method": {"name": "r²SCAN+rVV10, with Bader's analysis of the density", "program": "our DFT code", "known_error": "In our tests on ten compounds of lanthanides with 4f in the core, our DFT code's charge on the lanthanide was 0.03 to 0.08 e higher than VASP's, and no other element's differed by more."}, "notes": ["A Bader charge is not an oxidation state: in a salt it's usually smaller, and in an alloy it also counts how the atoms share the space.", "Our own script averages the atoms' charges, and gives any maximum of the density on a bond between two like atoms of a non-metal or metalloid to those atoms.", "The values leave out spin–orbit coupling.", "The remaining notes are on the crystal's structure and ground state.", "Sm and Ho are calculated as trivalent, with their 4f electrons held in the core, so those moments and levels are left out. Their PAW files are pslibrary's, regenerated with an added f projector that was set by agreement with VASP.", "Sm's empty 4f level may really lie below the conduction band, and narrow the gap.", "The gap in r²SCAN+rVV10 is typically 20 to 30% too narrow, by our tests.", "With spin–orbit coupling a gap in r²SCAN+rVV10 is usually too narrow, so it needn't be nearer the real one than the gap without.", "The ground state's values with spin–orbit coupling are our DFT code's without it, plus the changes that VASP finds in r²SCAN, since our DFT code can't add it with our PAW files that hold 4f electrons in the core."], "caution": "The crystal's structure or ground state is in some doubt; see the notes after the results.", "values": {"mean_charges_e": {"K": 0.79, "Sm": 1.78, "Ho": 1.81, "Te": -1.29}, "mean_basin_volumes_Å3": {"K": 22.2, "Sm": 20.0, "Ho": 17.6, "Te": 50.0}}, "structure": {"cell": {"a": 7.766, "b": 4.482, "c": 8.507, "beta": 107.7}, "sites": [["K", "1a", 0, 0, 0], ["K", "1e", 0.5, 0.5, 0], ["Sm", "1f", 0, 0.5, 0.5], ["Ho", "1g", 0.5, 0, 0.5], ["Te", "2m", 0.2433, 0, 0.7144], ["Te", "2n", 0.2679, 0.5, 0.2884]], "relaxed_in": "r²SCAN+rVV10", "starting_structure": "a calculated one from the Alexandria database"}, "ground_state": {"method": "r²SCAN+rVV10", "program": "our DFT code", "energy_above_hull_meV_per_atom": 2, "magnetic_order_without_4f_moments": "none"}, "notes_on_the_results": {"notes": ["The remaining notes are on the crystal's structure and ground state.", "The ground state's band edges weren't searched for again with spin–orbit coupling, so its gap with that may be too wide."]}, "run_times": {"this_property": ["Our DFT code, r²SCAN+rVV10 single point with Bader charges (8 atoms, 140 k-points): 38 s on 4 vCPUs (Intel Xeon)."]}}